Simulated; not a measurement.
{"formula": "Sc5Ni4In", "space_group": "P4/mmm", "property": "plasma frequency and Fermi velocity", "method": {"name": "r²SCAN", "program": "The DFT code and BoltzTraP2 26.3.1", "known_error": "In our tests on 28 metals, its plasma frequencies missed the measured ones by 13% in the median and were mostly too high, most of all in the magnets Fe and FeSn, at 1.7 and 2.6 times the measured."}, "notes": ["BoltzTraP2 interpolated the bands from 816 irreducible k-points. The sums over the Fermi surface are at 300 K, without spin–orbit coupling. The plasma frequency is Drude's, unscreened. All electrons are taken to have one mean free path λ, which isn't calculated. Correlations that make electrons heavier are left out."], "structure": {"cell": {"a": 3.156, "c": 17.006}, "sites": [["Sc", "1a", 0, 0, 0], ["Sc", "2g", 0, 0, 0.1843], ["Sc", "2g", 0, 0, 0.3677], ["Ni", "2h", 0.5, 0.5, 0.0911], ["Ni", "2h", 0.5, 0.5, 0.276], ["In", "1d", 0.5, 0.5, 0.5]], "relaxed_in": "r²SCAN", "starting_structure": "a calculated one from the Alexandria database"}, "values": {"plasma_frequency_eV": 4.93, "rms_fermi_velocity_1e5_m_per_s": 4.92, "resistivity_times_mean_free_path_1e-16_ohm_m2": 10.5, "lowest_plasma_frequency_eV": 3.37, "highest_plasma_frequency_eV": 5.55, "resistivity_times_mean_free_path_along_best_axis_1e-16_ohm_m2": 8.67, "resistivity_times_mean_free_path_along_worst_axis_1e-16_ohm_m2": 18.3}, "ground_state": {"method": "r²SCAN", "program": "dft", "energy_above_hull_meV_per_atom": 13, "magnetic_order": "none"}, "notes_on_the_results": {"notes": ["The plasma frequency is 5.55 eV in the ab plane and 3.37 along c, with a root mean square of 4.93. On their own k-mesh, these sums have 0.65 states per eV and atom at the Fermi level.", "The resistivity times λ is 8.67 × 10⁻¹⁶ Ω m² in the ab plane and 18.3 along c, with a harmonic mean of 10.5."]}, "run_times": {"this_property": ["r²SCAN single point with band energies (10 atoms, 324 k-points, bands at 63 k-points): 23 s on 4 vCPUs (AMD EPYC).", "r²SCAN single point with band energies, 6 runs (10 atoms, 324 k-points): from 9 s (bands at 144 k-points) to 21 s (bands at 816 k-points) on 16 vCPUs, summing to 90 s.", "BoltzTraP2, band interpolation and Boltzmann transport, 4 runs (10 atoms, 9 bands): from 8 s (63 irreducible k-points) to 15 s (816 irreducible k-points) on 4 vCPUs (AMD EPYC), summing to 41 s.", "Together these used 28 vCPU-minutes."]}}